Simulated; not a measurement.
{"formula": "Cu6Ga2Al", "space_group": "C2/m", "property": "relaxed structure and formation energy", "method": {"name": "r²SCAN", "program": "dft", "known_error": "On alloys and other crystals with few anions or none in our tests, it missed measured formation enthalpies by 0.05 eV per atom and volumes by 1.5% on average. Its competing phases and elements may have used any of our builds. Put on one zero, their energies agreed within 0.13 meV per atom in nine of ten, but about one magnetic run in fifty ended in another state."}, "notes": ["A learned potential took the relaxation's first steps, and DFT finished it. No distortion of lower symmetry was looked for, except any that an order of spins or orbitals brings, so the crystal may be unstable against one.", "The hull is built from a list of measured and predicted phases of these elements, in the same method. Most of those were relaxed by a learned potential and then loosely by DFT, which in a few left the potential's cell as it was.", "In our tests the cohesive energies of 22 transition metals missed by 0.4 eV per atom on average, and a compound carries its elements' errors in proportion.", "The states at the Fermi level are averaged over about 0.1 eV.", "A label such as Cu1 counts that element's sites, in the structure's order.", "The formation energy is relative to fcc Cu, α-Ga and fcc Al.", "Our list of phases has no other structure of this formula, so none was compared."], "values": {"formation_energy_eV_per_atom": -0.099, "energy_above_hull_meV_per_atom": 60, "cohesive_energy_eV_per_atom": 3.73, "band_gap_eV": 0.0, "states_at_fermi_level_per_eV_per_atom": 0.22, "unenhanced_sommerfeld_coefficient_mJ_per_K2_per_mol_of_atoms": 0.53, "density_g_per_cm3": 8.1, "volume_Å3_per_atom": 12.47, "magnetic_order": "none", "dimensions_of_bonding": 3, "is_polar": false, "nearest_neighbours_Å": {"Cu–Ga": 2.48, "Cu–Al": 2.55}, "neighbours": {"Cu1": "3 Ga (1 at 2.52 and 2 at 2.55 Å), 8 Cu at 2.55 to 2.70 Å and 1 Al at 2.59 Å [cuboctahedron]", "Cu2": "3 Al (1 at 2.55 and 2 at 2.57 Å), 5 Cu (1 at 2.58, 2 at 2.66 and 2 at 2.70 Å) and 4 Ga (2 at 2.60, 1 at 2.62 and 1 at 2.66 Å) [cuboctahedron]", "Cu3": "3 Ga (1 at 2.48 and 2 at 2.62 Å) and 9 Cu at 2.54 to 2.68 Å [cuboctahedron]", "Ga": "10 Cu at 2.48 to 2.66 Å and 2 Al at 2.76 Å [cuboctahedron]", "Al": "8 Cu (2 at 2.55, 4 at 2.57 and 2 at 2.59 Å) and 4 Ga at 2.76 Å [cuboctahedron]"}, "shortest_distances_of_other_pairs_Å": {"Ga–Ga": 3.8, "Al–Al": 3.8}, "lowest_mixture_of_other_formulas": [{"formula": "Cu9Ga4", "space_group": "P-43m", "share_of_atoms": 0.393, "formation_energy_eV_per_atom": -0.118, "structure_is_from": "the Materials Project"}, {"formula": "Cu9Al4", "space_group": "P-43m", "share_of_atoms": 0.361, "formation_energy_eV_per_atom": -0.23, "structure_is_from": "the Materials Project"}, {"formula": "Cu10Ga7", "space_group": "C2/m", "share_of_atoms": 0.246, "formation_energy_eV_per_atom": -0.121, "structure_is_by_analogy": true}], "energy_above_that_mixture_meV_per_atom": 60}, "structure": {"cell": {"a": 7.866, "b": 3.799, "c": 7.725, "beta": 103.54}, "sites": [["Cu", "4i", 0.0006, 0, 0.6652], ["Cu", "4i", 0.3317, 0, 0.1089], ["Cu", "4i", 0.3346, 0, 0.4434], ["Ga", "4i", 0.3291, 0, 0.7634], ["Al", "2a", 0, 0, 0]], "relaxed_in": "r²SCAN", "before_relaxation": {"source": "a calculated one from the Alexandria database", "space_group": "C2/m", "cell": {"a": 8.222, "b": 3.763, "c": 7.882, "beta": 106.67}, "sites": [["Cu", "4i", 0.0001, 0, 0.6661], ["Cu", "4i", 0.3337, 0, 0.1083], ["Cu", "4i", 0.3365, 0, 0.4448], ["Ga", "4i", 0.3261, 0, 0.7617], ["Al", "2a", 0, 0, 0]]}}, "notes_on_the_results": {"notes": ["No lower state came from starting with parallel spins."]}, "run_times": {"relaxation_and_ground_state": ["The learned potential PET-MAD, first guess at the structure, which DFT may not use (9 atoms): 9 s on 4 vCPUs (AMD EPYC).", "r²SCAN single point, 2 runs (9 atoms): 11 s (72 k-points, spin-polarised) and 15 s (300 k-points, light settings) on 4 vCPUs (AMD EPYC).", "r²SCAN single point, 3 runs (9 atoms): from 6 s (300 k-points, spin-polarised, light settings) to 12 s (800 k-points) on 16 vCPUs (AMD EPYC), summing to 26 s.", "r²SCAN relaxation, 3 runs (9 atoms): from 6 s (320 k-points, 2 steps) to 20 s (320 k-points, 10 steps) on 16 vCPUs (AMD EPYC), summing to 43 s.", "r²SCAN single point with band energies (9 atoms, 384 k-points, bands at 546 k-points): 14 s on 16 vCPUs (AMD EPYC).", "Together these used 24 vCPU-minutes."]}}